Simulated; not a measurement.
{"material": "amorphous Y₀.₇Ta₀.₃O₁.₈ on GaN", "family": "amorphous insulators on GaN and silicon carbide", "design": {"channel": "GaN", "host": "Y", "guest": "Ta", "share": 0.3, "nitrogen": 0}, "what": "one cell of amorphous Y₀.₇Ta₀.₃O₁.₈", "formula": "Ta11Y25O65", "method": "Quenched from the melt with the learned potential PET-MAD, which also gave the vibrations, and relaxed with its cell in r²SCAN (our DFT code). The gap with vibrations is from one snapshot, so its difference from the gap at rest is noisy. A gap is at Γ. It passes over one filled level for every 20 anions, and up to as many empty ones that are spread over fewer than ten atoms. The optical permittivity is from r²SCAN in VASP.", "check_against_measurements": {"summary": "Barriers for holes were compared with 18 photoemission values from three groups, mostly of simple oxides on GaN. A change of insulator within one group's values was 0.63 eV off, against 1.03 eV for predicting no change, but among the metal oxides alone it was hardly better than predicting no change. Barriers for electrons failed the same check (1.6 eV off, no better than no change), and oxynitrides, the interface's own dipole and the other properties are unchecked.", "properties": {"barrier for holes": {"bar": "missed, with an error in a change of 0.63 eV, where 0.5 was allowed and predicting no change gives 1.03", "least_change_taken_as_resolved": "0.65 eV"}}, "failed": {"barrier for electrons": "an error in a change of 1.63 eV, against a bar of 0.50 and 1.60 for predicting no change"}}, "known_limit": "Against 12 measured cases on GaN and SiC, ten of this method's conduction edges were within about 0.8 eV, as often high as low. MgO's was about 3 eV too low, and that of an oxide of Al and Ti 1.5 eV too high. So a change in the barrier for electrons between insulators was no better than predicting none.", "caveats": ["By our own rule, a cell is partly crystallised if its cations' strongest Bragg peak is over half a perfect crystal's. Glassy ones have 0.15 to 0.4 of it, and some lie between.", "The hybrid's gaps of these glasses can miss those of real films by about 2 eV either way. Silica's is 9.9 eV against a measured 8.9 (Afanas'ev and Stesmans, 2000), and MgO's barriers on GaN are 2.3 eV for holes and 0.1 for electrons, against a measured 1.2 and 2.8 (Supardan and colleagues, 2019)."], "quench_ps": 13.8, "partly_crystallised": false, "density_g_cm3": 6.089, "optical_permittivity_zz": 3.873, "gap_ev": {"r2scan": 4.36, "hse06": 5.435, "dielectric_dependent_pbe0": 6.278, "dielectric_dependent_pbe0_with_vibrations": 6.143}, "cations": {"Ta": {"anions_around": 5.636, "median_bond_angstrom": 1.968}, "Y": {"anions_around": 7.0, "median_bond_angstrom": 2.33}}, "largest_force_left_ev_angstrom": 0.047, "structure_from_learned_potential": {"lattice_angstrom": [[11.358, 0.0, 0.0], [0.0, 11.358, 0.0], [0.0, 0.0, 11.358]], "sites_fractional": [["O", 0.5713, 0.8517, 0.524], ["O", 0.0508, 0.2381, 0.6339], ["O", 0.5737, 0.1689, 0.1386], ["O", 0.0339, 0.7614, 0.9716], ["Y", 0.2916, 0.6982, 0.5415], ["O", 0.4997, 0.9677, 0.9826], ["O", 0.2391, 0.6599, 0.2313], ["O", 0.8206, 0.7532, 0.6378], ["O", 0.067, 0.8206, 0.2155], ["Ta", 0.5116, 0.1434, 0.9935], ["Ta", 0.1947, 0.9172, 0.6915], ["O", 0.1714, 0.0314, 0.322], ["O", 0.6942, 0.7197, 0.8772], ["Ta", 0.8948, 0.1985, 0.5969], ["O", 0.4904, 0.5345, 0.9487], ["O", 0.8273, 0.5805, 0.9987], ["Ta", 0.9727, 0.4194, 0.1858], ["O", 0.9648, 0.3376, 0.8379], ["O", 0.1865, 0.8064, 0.4089], ["O", 0.4058, 0.4724, 0.1499], ["Y", 0.4445, 0.6565, 0.1266], ["Y", 0.0922, 0.1609, 0.8213], ["O", 0.3598, 0.9028, 0.7961], ["Y", 0.8388, 0.9375, 0.6768], ["O", 0.2282, 0.0952, 0.669], ["Y", 0.8461, 0.2208, 0.9499], ["Y", 0.5923, 0.3046, 0.7701], ["Y", 0.2754, 0.1085, 0.461], ["O", 0.8703, 0.0544, 0.5178], ["O", 0.2577, 0.5428, 0.9549], ["Y", 0.6921, 0.9232, 0.9362], ["O", 0.4522, 0.8122, 0.2731], ["O", 0.8733, 0.8818, 0.8565], ["Y", 0.3119, 0.3896, 0.3066], ["Ta", 0.3155, 0.9409, 0.954], ["O", 0.6477, 0.5464, 0.5086], ["Ta", 0.6557, 0.5526, 0.9393], ["Y", 0.4812, 0.9939, 0.6559], ["Y", 0.9791, 0.9462, 0.0677], ["Y", 0.306, 0.2919, 0.6798], ["O", 0.6503, 0.9217, 0.74], ["Y", 0.1389, 0.6441, 0.0704], ["O", 0.6472, 0.1473, 0.8964], ["O", 0.3366, 0.1108, 0.9951], ["Y", 0.0817, 0.3966, 0.5094], ["Y", 0.0102, 0.9444, 0.3958], ["Y", 0.1907, 0.151, 0.1458], ["Y", 0.2592, 0.8679, 0.2385], ["O", 0.7153, 0.3888, 0.9197], ["O", 0.2369, 0.3165, 0.865], ["O", 0.4704, 0.3033, 0.9412], ["O", 0.9578, 0.6109, 0.7983], ["O", 0.1217, 0.5899, 0.4666], ["O", 0.0352, 0.1352, 0.0018], ["O", 0.6389, 0.0076, 0.3071], ["O", 0.9997, 0.6037, 0.2103], ["O", 0.0944, 0.3816, 0.2918], ["O", 0.2531, 0.2986, 0.4869], ["O", 0.6292, 0.6295, 0.1003], ["O", 0.833, 0.4791, 0.2676], ["Y", 0.8411, 0.4566, 0.7456], ["Ta", 0.4902, 0.4979, 0.5209], ["O", 0.9205, 0.2896, 0.4578], ["O", 0.7088, 0.2474, 0.352], ["Y", 0.1124, 0.4653, 0.8413], ["O", 0.76, 0.2982, 0.6457], ["O", 0.4591, 0.6424, 0.6155], ["O", 0.1963, 0.9682, 0.0844], ["O", 0.3128, 0.9038, 0.5714], ["O", 0.4985, 0.3724, 0.4022], ["O", 0.8021, 0.051, 0.0399], ["O", 0.4598, 0.082, 0.4814], ["O", 0.3397, 0.1966, 0.2819], ["O", 0.7001, 0.7588, 0.3231], ["O", 0.8933, 0.118, 0.7579], ["O", 0.0468, 0.4662, 0.0456], ["O", 0.3285, 0.7941, 0.0389], ["O", 0.1803, 0.4537, 0.6683], ["O", 0.6625, 0.5341, 0.7635], ["Ta", 0.3479, 0.4084, 0.0008], ["Y", 0.9902, 0.6775, 0.6048], ["O", 0.4663, 0.3979, 0.6524], ["O", 0.0443, 0.9254, 0.6135], ["O", 0.9548, 0.7531, 0.416], ["O", 0.2504, 0.3286, 0.1046], ["Y", 0.5305, 0.187, 0.3398], ["O", 0.1624, 0.9666, 0.8575], ["Y", 0.7975, 0.6629, 0.1906], ["Ta", 0.8838, 0.7212, 0.9139], ["Y", 0.6376, 0.7131, 0.6692], ["Ta", 0.0855, 0.6873, 0.3339], ["O", 0.3604, 0.5509, 0.4268], ["O", 0.825, 0.8065, 0.0629], ["O", 0.4662, 0.1705, 0.7308], ["O", 0.915, 0.4985, 0.5746], ["Ta", 0.5863, 0.8632, 0.3614], ["O", 0.1712, 0.7464, 0.6853], ["O", 0.8889, 0.2836, 0.1365], ["Y", 0.7832, 0.1268, 0.224], ["Y", 0.7661, 0.4064, 0.4326], ["O", 0.9332, 0.0206, 0.2449]]}, "structure_after_r2scan": {"lattice_angstrom": [[11.465, -0.189, -0.229], [-0.189, 11.395, -0.132], [-0.229, -0.132, 10.975]], "sites_fractional": [["O", 0.62, 0.8587, 0.5301], ["O", 0.0539, 0.2558, 0.6527], ["O", 0.5513, 0.2005, 0.1297], ["O", 0.032, 0.7798, 0.9734], ["Y", 0.2869, 0.6824, 0.5416], ["O", 0.4958, 0.9725, 0.0014], ["O", 0.2226, 0.6703, 0.2267], ["O", 0.8362, 0.7351, 0.7118], ["O", 0.0537, 0.8387, 0.2286], ["Ta", 0.5013, 0.1482, 0.98], ["Ta", 0.2011, 0.9127, 0.6897], ["O", 0.1837, 0.0234, 0.3507], ["O", 0.6441, 0.7187, 0.8872], ["Ta", 0.8985, 0.2073, 0.6066], ["O", 0.4773, 0.5257, 0.9491], ["O", 0.8193, 0.5863, 0.9572], ["Ta", 0.9753, 0.4275, 0.1795], ["O", 0.9443, 0.3372, 0.8432], ["O", 0.1811, 0.8007, 0.4185], ["O", 0.3935, 0.4764, 0.1529], ["Y", 0.4473, 0.655, 0.1312], ["Y", 0.102, 0.1478, 0.8314], ["O", 0.3635, 0.9026, 0.7944], ["Y", 0.8385, 0.9382, 0.6819], ["O", 0.2125, 0.0858, 0.6645], ["Y", 0.8361, 0.2134, 0.9456], ["Y", 0.5904, 0.3033, 0.7509], ["Y", 0.3066, 0.1026, 0.4756], ["O", 0.8743, 0.0597, 0.5211], ["O", 0.2516, 0.5287, 0.9468], ["Y", 0.6837, 0.9146, 0.9541], ["O", 0.4543, 0.8104, 0.2787], ["O", 0.8689, 0.9025, 0.8741], ["Y", 0.3151, 0.3759, 0.3038], ["Ta", 0.3183, 0.9383, 0.958], ["O", 0.6489, 0.5522, 0.5003], ["Ta", 0.6394, 0.5507, 0.9376], ["Y", 0.4972, 0.9782, 0.6493], ["Y", 0.9685, 0.9498, 0.0705], ["Y", 0.3031, 0.3005, 0.6786], ["O", 0.6546, 0.9179, 0.7532], ["Y", 0.1409, 0.6473, 0.047], ["O", 0.6314, 0.146, 0.8777], ["O", 0.336, 0.109, 0.9489], ["Y", 0.0855, 0.3955, 0.5028], ["Y", 0.0186, 0.946, 0.4048], ["Y", 0.161, 0.1462, 0.1833], ["Y", 0.2659, 0.8685, 0.2513], ["O", 0.7002, 0.3872, 0.9164], ["O", 0.2248, 0.3078, 0.8613], ["O", 0.454, 0.3005, 0.9086], ["O", 0.9915, 0.6103, 0.8139], ["O", 0.1102, 0.5878, 0.4589], ["O", 0.0322, 0.1273, 0.0074], ["O", 0.6563, 0.0221, 0.2908], ["O", 0.9943, 0.6138, 0.1849], ["O", 0.0966, 0.3761, 0.2837], ["O", 0.2458, 0.2896, 0.4862], ["O", 0.6323, 0.6091, 0.1107], ["O", 0.8484, 0.4881, 0.2783], ["Y", 0.8368, 0.4716, 0.769], ["Ta", 0.4925, 0.4996, 0.5158], ["O", 0.9224, 0.2847, 0.455], ["O", 0.7074, 0.261, 0.3536], ["Y", 0.1044, 0.4496, 0.8264], ["O", 0.7617, 0.2998, 0.6447], ["O", 0.4639, 0.6519, 0.6068], ["O", 0.2198, 0.9831, 0.1006], ["O", 0.3217, 0.9024, 0.571], ["O", 0.4956, 0.3653, 0.4047], ["O", 0.7938, 0.0552, 0.0597], ["O", 0.4802, 0.0227, 0.4382], ["O", 0.3425, 0.1856, 0.2934], ["O", 0.6955, 0.7865, 0.3059], ["O", 0.8965, 0.1138, 0.7613], ["O", 0.0513, 0.4622, 0.0377], ["O", 0.3232, 0.7872, 0.0404], ["O", 0.1977, 0.4649, 0.6596], ["O", 0.6535, 0.5293, 0.7545], ["Ta", 0.3408, 0.3994, 0.996], ["Y", 0.9993, 0.678, 0.613], ["O", 0.4616, 0.4085, 0.6523], ["O", 0.036, 0.9023, 0.6206], ["O", 0.9434, 0.747, 0.4156], ["O", 0.2586, 0.3048, 0.1037], ["Y", 0.5374, 0.1822, 0.3282], ["O", 0.1655, 0.9533, 0.8597], ["Y", 0.7961, 0.67, 0.2028], ["Ta", 0.8887, 0.732, 0.8978], ["Y", 0.6354, 0.7118, 0.6798], ["Ta", 0.0749, 0.6918, 0.3269], ["O", 0.3581, 0.5426, 0.4198], ["O", 0.8209, 0.7983, 0.0585], ["O", 0.4599, 0.1664, 0.6579], ["O", 0.9202, 0.4958, 0.589], ["Ta", 0.5877, 0.8893, 0.3628], ["O", 0.1785, 0.7412, 0.6862], ["O", 0.8842, 0.2929, 0.131], ["Y", 0.8098, 0.1438, 0.2479], ["Y", 0.7753, 0.4162, 0.443], ["O", 0.9762, 0.0617, 0.2512]]}, "run_times": ["r²SCAN and HSE06 on the channel's crystal in our DFT code (4 atoms): 11 s on 16 vCPUs (Intel Xeon).", "melt, quench and vibrations of the glass with PET-MAD, 6 runs (101 atoms): 1,270 to 1,423 s each on 4 vCPUs (AMD EPYC).", "r²SCAN relaxation of the glass in our DFT code, 6 runs (101 atoms): 115 to 1,038 s each on 16 vCPUs (AMD EPYC, Intel Xeon).", "levels of the glass in our DFT code, once with HSE06 and twice with dielectric-dependent PBE0, 6 runs (101 atoms): 307 to 433 s each on 16 vCPUs (Intel Xeon).", "melt and quench of the insulator on the channel with PET-MAD, 10 runs (278 atoms): 794 to 2,081 s each on 16 vCPUs (AMD EPYC, Intel Xeon).", "r²SCAN relaxation of the stack in our DFT code, 10 runs (368 atoms): 452 to 675 s each on 16 vCPUs (AMD EPYC, Intel Xeon)."]}